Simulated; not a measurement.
{"formula": "Sc8CuC4", "space_group": "I4/m", "property": "Bader charges", "method": {"name": "r²SCAN, with Bader's analysis of the density", "program": "our DFT code", "known_error": "In our tests on over 100 crystals, our DFT code's and VASP's mean charges of an element differed by 0.01 e in the median, and by about 0.3 e at most, in perchlorates, where our DFT code's match a calculation with all the electrons."}, "notes": ["Sites are numbered by element in the order of the structure's list, and are given only where an element's atoms differ by 0.05 e or more.", "A Bader charge is not an oxidation state: in a salt it's usually smaller, and in an alloy it also counts how the atoms share the space.", "Our own script averages the atoms' charges, and gives any maximum of the density on a bond between two like atoms of a non-metal or metalloid to those atoms.", "Electrons between the atoms, as in an electride, count as an atom's unless the density has a maximum there."], "values": {"mean_charges_e": {"Sc": 1.46, "Cu": -2.1, "C": -2.39}, "charges_of_unlike_sites_e": {"Sc1": 1.34, "Sc2": 1.57}, "mean_basin_volumes_Å3": {"Sc": 12.9, "Cu": 38.8, "C": 19.3}}, "structure": {"cell": {"a": 11.379, "c": 3.377}, "sites": [["Sc", "8h", 0.0448, 0.3405, 0], ["Sc", "8h", 0.3161, 0.3543, 0], ["Cu", "2a", 0, 0, 0], ["C", "8h", 0.1532, 0.6758, 0]], "relaxed_in": "r²SCAN", "starting_structure": "a calculated one from the Alexandria database"}, "ground_state": {"method": "r²SCAN", "program": "our DFT code", "energy_above_hull_meV_per_atom": 106, "magnetic_order": "none"}, "run_times": {"this_property": ["Our DFT code, r²SCAN single point with Bader charges (13 atoms, 540 k-points): 13 s on 16 vCPUs (AMD EPYC)."]}}